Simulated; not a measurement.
{"formula": "La2Ti2O7", "space_group": "P2_1", "property": "band gap", "method": {"name": "HSE06, without phonons or spin–orbit coupling, but for the values that name the coupling", "program": "dft", "known_error": "In our tests on 35 oxides of early transition metals to which it gave over 4 eV, HSE06's gap was always wider than the measured one, mostly an edge of absorption, by 1.0 eV on average."}, "notes": ["HSE06's band edges were sought on its k-mesh, at points where the ground state's bands lie at or near their edges, and where its own levels pointed to a narrower gap. So a place that symmetry doesn't fix is usually taken from those bands, and is only rough.", "Coordinates of k are in the reciprocal axes of the conventional cell."], "values": {"band_gap_eV": 4.48, "gap_type": "indirect, but nearly direct", "valence_top_at": "near k = (0, 0.18, 0)", "conduction_bottom_at": "Γ", "least_direct_gap_eV": 4.5, "least_direct_gap_at": "Γ", "band_gap_with_spin_orbit_eV": 4.48}, "measured": ["The measured optical gap is 4.05 eV, from a Tauc plot, at an unstated temperature, by diffuse reflectance, on a powder, taken here to be of the form with space group P2_1 (Wen et al., Nanomaterials, 2022).", "A measured optical gap includes the effect of vibrations, which usually narrow it, by as much as 1 eV in the widest gaps. The exciton's binding lowers it too, and only some calculations include that. It can lie above a calculated one where the gap is indirect or forbidden, or where it is read from a Tauc plot, which depends on the kind of transition that is assumed.", "Measured: band gap 3.8 eV (monoclinic perovskite).", "Measured: optical gap 4.0 eV."], "structure": {"cell": {"a": 7.784, "b": 5.563, "c": 13.08, "beta": 98.58}, "sites": [["La", "2a", 0.1475, 0, 0.0819], ["La", "2a", 0.2267, 0.5901, 0.4026], ["La", "2a", 0.2792, 0.0959, 0.6148], ["La", "2a", 0.3504, 0.5433, 0.8892], ["Ti", "2a", 0.0319, 0.5842, 0.6193], ["Ti", "2a", 0.0774, 0.0534, 0.8225], ["Ti", "2a", 0.417, 0.5491, 0.1741], ["Ti", "2a", 0.4725, 0.0855, 0.379], ["O", "2a", 0.0333, 0.3305, 0.5177], ["O", "2a", 0.0297, 0.8954, 0.686], ["O", "2a", 0.0864, 0.7928, 0.9076], ["O", "2a", 0.1033, 0.3856, 0.7265], ["O", "2a", 0.1217, 0.2734, 0.9303], ["O", "2a", 0.1741, 0.6318, 0.1952], ["O", "2a", 0.2233, 0.0504, 0.3925], ["O", "2a", 0.2733, 0.6607, 0.5932], ["O", "2a", 0.3273, 0.0209, 0.8083], ["O", "2a", 0.3835, 0.278, 0.1028], ["O", "2a", 0.4033, 0.7633, 0.0611], ["O", "2a", 0.4381, 0.3998, 0.3154], ["O", "2a", 0.4761, 0.3298, 0.5197], ["O", "2a", 0.4897, 0.8915, 0.2705]], "relaxed_in": "r²SCAN", "starting_structure": "a measured one from the Crystallography Open Database"}, "ground_state": {"method": "r²SCAN", "program": "dft", "energy_above_hull_meV_per_atom": 0, "band_gap_eV": 3.31, "magnetic_order": "none"}, "notes_on_the_results": {"notes": ["At their nearest, the two edges' k-points lie 0.20 Å⁻¹ apart.", "Spin–orbit coupling doesn't change the gap in r²SCAN on this structure, and so is taken not to change HSE06's."]}, "run_times": {"this_property": ["HSE06 single point with band energies (44 atoms, 12 k-points, bands at 1 k-point): 6.9 min on 16 vCPUs (Intel Xeon).", "r²SCAN+SOC single point with band energies (44 atoms, 18 k-points, with a search for the band edges): 59 min on 16 vCPUs (AMD EPYC).", "Together these used 17 vCPU-hours.", "Of these, the runs added for a study of the band edges with spin–orbit coupling used 16 vCPU-hours."]}}